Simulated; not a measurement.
{"series": "A molecule breaks one of a surface atom's bonds (the etchant: CH₃F; the proton's relay: none; the surface: α-cristobalite SiO₂(101) with 4.9 F per nm²; the site: 1; the atom's end groups at first: F; the kind of bond: one to the solid; the earlier steps' gas: HF)", "what_changes": "the number of earlier steps on that atom", "about": "These values are gathered from the members' own records, and the series may have further members that aren't given here. A pair of members is compared in the methods that have both. The methods disagree on it if two put it in opposite orders, each by more than any stated margin, and it's otherwise too close to tell if one is within that margin. Signs are counted likewise. A percentage is null where the mean size is within the margin. Agreement between methods doesn't show that they're right.", "quantities": [{"quantity": "the barrier from the lowest earlier minimum on the surface to the saddle, in eV", "methods_and_checks": ["Plane-wave PAW DFT on slabs in VASP 6.6.1, with no zero-point terms. A learned potential proposed the structures, r²SCAN+rVV10 converged them, and any other method is a single point on those. Where 17 saddles from the same search were set against experiments, mostly for small molecules on silicon and metals, r²SCAN+rVV10's energy from the gas was off by 0.38 eV on average (70% of their mean size), and too low in 16. Against seven measured activation energies of eliminations from silanes, halodisilanes and germanes in the gas, r²SCAN+rVV10 with zero-point terms was off by 0.18 eV on average (8%), and missed our mark on the changes between like reactions (0.28 eV off, or about 100% of their mean size). On those molecules ωB97M-V (7%) and CCSD(T) (5%) met our marks. The highest step of one atom's removal didn't predict the measured activation energies of eight whole etches of Si and SiO₂, and missed our mark. Three of those, all by halogens or their atoms, had a stage for which no path to a stable product was found, and the other five were off by 0.8 eV on average (about 80%). These checks, and any counts of repeated searches, are from calculations in our DFT code, another code. The quickest 26 of 28 steps that were searched afresh in both codes had the same sort of outcome, though in one a search found only a part of the path. Their r²SCAN+rVV10 barriers and other energies differed by a mean 0.018 eV (under 2%), and by at most 0.05 eV but for two reaction energies (0.13 and 0.28 eV), whose searches probably found different products. The other 2 weren't compared. RPBE has no dispersion term, so can put a state that dispersion binds, as it does a large adsorbed molecule, far too high. The methods' agreement is therefore also counted without it. A value “on a cluster” is a hybrid's on the slab, corrected to the named method on a cluster that is cut from it, and so isn't independent of that hybrid's."], "members": [{"member": "0, (*O)₃SiF, bond to *O (a back bond)", "r²SCAN+rVV10": 2.7, "CCSD(T) on a cluster": 2.98, "HSE06-D3(BJ)": 2.92, "rev-vdW-DF2": 2.54, "RPBE": 2.8, "ωB97M-V on a cluster": 2.85}, {"member": "1, (*O)₂SiF₂, bond to *O (a back bond)", "r²SCAN+rVV10": 2.58, "CCSD(T) on a cluster": 2.89, "HSE06-D3(BJ)": 2.84, "rev-vdW-DF2": 2.46, "RPBE": 2.86, "ωB97M-V on a cluster": 2.75}], "agreement": {"margin": 0.03, "all methods but CCSD(T) on a cluster and RPBE and ωB97M-V on a cluster": {"on_each_member's_sign": {"agree": 2, "disagree": 0}, "on_each_pair's_order": {"agree": 1, "disagree": 0}}, "all methods": {"on_each_member's_sign": {"agree": 2, "disagree": 0}, "on_each_pair's_order": {"agree": 0, "disagree": 1}}, "HSE06-D3(BJ) against r²SCAN+rVV10": {"on_each_member's_sign": {"agree": 2, "disagree": 0}, "on_each_pair's_order": {"agree": 1, "disagree": 0}, "mean_difference": 0.24, "mean_absolute_difference_as_percent_of_the_mean_size": 9.1, "mean_absolute_difference_in_changes_between_members_as_percent_of_their_mean_size": 33.3}, "rev-vdW-DF2 against r²SCAN+rVV10": {"on_each_member's_sign": {"agree": 2, "disagree": 0}, "on_each_pair's_order": {"agree": 1, "disagree": 0}, "mean_difference": -0.14, "mean_absolute_difference_as_percent_of_the_mean_size": 5.3, "mean_absolute_difference_in_changes_between_members_as_percent_of_their_mean_size": 33.3}, "CCSD(T) on a cluster against r²SCAN+rVV10": {"on_each_member's_sign": {"agree": 2, "disagree": 0}, "on_each_pair's_order": {"agree": 1, "disagree": 0}, "mean_difference": 0.295, "mean_absolute_difference_as_percent_of_the_mean_size": 11.2, "mean_absolute_difference_in_changes_between_members_as_percent_of_their_mean_size": 25.0}, "RPBE against r²SCAN+rVV10": {"on_each_member's_sign": {"agree": 2, "disagree": 0}, "on_each_pair's_order": {"agree": 0, "disagree": 1}, "mean_difference": 0.19, "mean_absolute_difference_as_percent_of_the_mean_size": 7.2, "mean_absolute_difference_in_changes_between_members_as_percent_of_their_mean_size": 150.0}, "ωB97M-V on a cluster against r²SCAN+rVV10": {"on_each_member's_sign": {"agree": 2, "disagree": 0}, "on_each_pair's_order": {"agree": 1, "disagree": 0}, "mean_difference": 0.16, "mean_absolute_difference_as_percent_of_the_mean_size": 6.1, "mean_absolute_difference_in_changes_between_members_as_percent_of_their_mean_size": 16.7}}}, {"quantity": "the largest rise on the whole way from the reactants to the products, any desorption included, in eV", "methods_and_checks": ["Plane-wave PAW DFT on slabs in VASP 6.6.1, with no zero-point terms. A learned potential proposed the structures, r²SCAN+rVV10 converged them, and any other method is a single point on those. Where 17 saddles from the same search were set against experiments, mostly for small molecules on silicon and metals, r²SCAN+rVV10's energy from the gas was off by 0.38 eV on average (70% of their mean size), and too low in 16. Against seven measured activation energies of eliminations from silanes, halodisilanes and germanes in the gas, r²SCAN+rVV10 with zero-point terms was off by 0.18 eV on average (8%), and missed our mark on the changes between like reactions (0.28 eV off, or about 100% of their mean size). On those molecules ωB97M-V (7%) and CCSD(T) (5%) met our marks. The highest step of one atom's removal didn't predict the measured activation energies of eight whole etches of Si and SiO₂, and missed our mark. Three of those, all by halogens or their atoms, had a stage for which no path to a stable product was found, and the other five were off by 0.8 eV on average (about 80%). These checks, and any counts of repeated searches, are from calculations in our DFT code, another code. The quickest 26 of 28 steps that were searched afresh in both codes had the same sort of outcome, though in one a search found only a part of the path. Their r²SCAN+rVV10 barriers and other energies differed by a mean 0.018 eV (under 2%), and by at most 0.05 eV but for two reaction energies (0.13 and 0.28 eV), whose searches probably found different products. The other 2 weren't compared. RPBE has no dispersion term, so can put a state that dispersion binds, as it does a large adsorbed molecule, far too high. The methods' agreement is therefore also counted without it. A value “on a cluster” is a hybrid's on the slab, corrected to the named method on a cluster that is cut from it, and so isn't independent of that hybrid's."], "members": [{"member": "0, (*O)₃SiF, bond to *O (a back bond)", "r²SCAN+rVV10": 2.7, "CCSD(T) on a cluster": 2.98, "HSE06-D3(BJ)": 2.92, "rev-vdW-DF2": 2.54, "RPBE": 2.9, "ωB97M-V on a cluster": 2.85}, {"member": "1, (*O)₂SiF₂, bond to *O (a back bond)", "r²SCAN+rVV10": 2.58, "CCSD(T) on a cluster": 2.89, "HSE06-D3(BJ)": 2.84, "rev-vdW-DF2": 2.46, "RPBE": 2.94, "ωB97M-V on a cluster": 2.75}], "agreement": {"margin": 0.03, "all methods but CCSD(T) on a cluster and RPBE and ωB97M-V on a cluster": {"on_each_member's_sign": {"agree": 2, "disagree": 0}, "on_each_pair's_order": {"agree": 1, "disagree": 0}}, "all methods": {"on_each_member's_sign": {"agree": 2, "disagree": 0}, "on_each_pair's_order": {"agree": 0, "disagree": 1}}, "HSE06-D3(BJ) against r²SCAN+rVV10": {"on_each_member's_sign": {"agree": 2, "disagree": 0}, "on_each_pair's_order": {"agree": 1, "disagree": 0}, "mean_difference": 0.24, "mean_absolute_difference_as_percent_of_the_mean_size": 9.1, "mean_absolute_difference_in_changes_between_members_as_percent_of_their_mean_size": 33.3}, "rev-vdW-DF2 against r²SCAN+rVV10": {"on_each_member's_sign": {"agree": 2, "disagree": 0}, "on_each_pair's_order": {"agree": 1, "disagree": 0}, "mean_difference": -0.14, "mean_absolute_difference_as_percent_of_the_mean_size": 5.3, "mean_absolute_difference_in_changes_between_members_as_percent_of_their_mean_size": 33.3}, "CCSD(T) on a cluster against r²SCAN+rVV10": {"on_each_member's_sign": {"agree": 2, "disagree": 0}, "on_each_pair's_order": {"agree": 1, "disagree": 0}, "mean_difference": 0.295, "mean_absolute_difference_as_percent_of_the_mean_size": 11.2, "mean_absolute_difference_in_changes_between_members_as_percent_of_their_mean_size": 25.0}, "RPBE against r²SCAN+rVV10": {"on_each_member's_sign": {"agree": 2, "disagree": 0}, "on_each_pair's_order": {"agree": 0, "disagree": 1}, "mean_difference": 0.28, "mean_absolute_difference_as_percent_of_the_mean_size": 10.6, "mean_absolute_difference_in_changes_between_members_as_percent_of_their_mean_size": 133.3}, "ωB97M-V on a cluster against r²SCAN+rVV10": {"on_each_member's_sign": {"agree": 2, "disagree": 0}, "on_each_pair's_order": {"agree": 1, "disagree": 0}, "mean_difference": 0.16, "mean_absolute_difference_as_percent_of_the_mean_size": 6.1, "mean_absolute_difference_in_changes_between_members_as_percent_of_their_mean_size": 16.7}}}, {"quantity": "the saddle's energy from the gas, in eV", "methods_and_checks": ["Plane-wave PAW DFT on slabs in VASP 6.6.1, with no zero-point terms. A learned potential proposed the structures, r²SCAN+rVV10 converged them, and any other method is a single point on those. Where 17 saddles from the same search were set against experiments, mostly for small molecules on silicon and metals, r²SCAN+rVV10's energy from the gas was off by 0.38 eV on average (70% of their mean size), and too low in 16. Against seven measured activation energies of eliminations from silanes, halodisilanes and germanes in the gas, r²SCAN+rVV10 with zero-point terms was off by 0.18 eV on average (8%), and missed our mark on the changes between like reactions (0.28 eV off, or about 100% of their mean size). On those molecules ωB97M-V (7%) and CCSD(T) (5%) met our marks. The highest step of one atom's removal didn't predict the measured activation energies of eight whole etches of Si and SiO₂, and missed our mark. Three of those, all by halogens or their atoms, had a stage for which no path to a stable product was found, and the other five were off by 0.8 eV on average (about 80%). These checks, and any counts of repeated searches, are from calculations in our DFT code, another code. The quickest 26 of 28 steps that were searched afresh in both codes had the same sort of outcome, though in one a search found only a part of the path. Their r²SCAN+rVV10 barriers and other energies differed by a mean 0.018 eV (under 2%), and by at most 0.05 eV but for two reaction energies (0.13 and 0.28 eV), whose searches probably found different products. The other 2 weren't compared. RPBE has no dispersion term, so can put a state that dispersion binds, as it does a large adsorbed molecule, far too high. The methods' agreement is therefore also counted without it. A value “on a cluster” is a hybrid's on the slab, corrected to the named method on a cluster that is cut from it, and so isn't independent of that hybrid's."], "members": [{"member": "0, (*O)₃SiF, bond to *O (a back bond)", "r²SCAN+rVV10": 2.38, "CCSD(T) on a cluster": 2.75, "HSE06-D3(BJ)": 2.69, "rev-vdW-DF2": 2.29, "RPBE": 2.9, "ωB97M-V on a cluster": 2.6}, {"member": "1, (*O)₂SiF₂, bond to *O (a back bond)", "r²SCAN+rVV10": 2.28, "CCSD(T) on a cluster": 2.64, "HSE06-D3(BJ)": 2.6, "rev-vdW-DF2": 2.22, "RPBE": 2.94, "ωB97M-V on a cluster": 2.49}], "agreement": {"margin": 0.03, "all methods but CCSD(T) on a cluster and RPBE and ωB97M-V on a cluster": {"on_each_member's_sign": {"agree": 2, "disagree": 0}, "on_each_pair's_order": {"agree": 1, "disagree": 0}}, "all methods": {"on_each_member's_sign": {"agree": 2, "disagree": 0}, "on_each_pair's_order": {"agree": 0, "disagree": 1}}, "HSE06-D3(BJ) against r²SCAN+rVV10": {"on_each_member's_sign": {"agree": 2, "disagree": 0}, "on_each_pair's_order": {"agree": 1, "disagree": 0}, "mean_difference": 0.315, "mean_absolute_difference_as_percent_of_the_mean_size": 13.5, "mean_absolute_difference_in_changes_between_members_as_percent_of_their_mean_size": 10.0}, "rev-vdW-DF2 against r²SCAN+rVV10": {"on_each_member's_sign": {"agree": 2, "disagree": 0}, "on_each_pair's_order": {"agree": 1, "disagree": 0}, "mean_difference": -0.075, "mean_absolute_difference_as_percent_of_the_mean_size": 3.2, "mean_absolute_difference_in_changes_between_members_as_percent_of_their_mean_size": 30.0}, "CCSD(T) on a cluster against r²SCAN+rVV10": {"on_each_member's_sign": {"agree": 2, "disagree": 0}, "on_each_pair's_order": {"agree": 1, "disagree": 0}, "mean_difference": 0.365, "mean_absolute_difference_as_percent_of_the_mean_size": 15.7, "mean_absolute_difference_in_changes_between_members_as_percent_of_their_mean_size": 10.0}, "RPBE against r²SCAN+rVV10": {"on_each_member's_sign": {"agree": 2, "disagree": 0}, "on_each_pair's_order": {"agree": 0, "disagree": 1}, "mean_difference": 0.59, "mean_absolute_difference_as_percent_of_the_mean_size": 25.3, "mean_absolute_difference_in_changes_between_members_as_percent_of_their_mean_size": 140.0}, "ωB97M-V on a cluster against r²SCAN+rVV10": {"on_each_member's_sign": {"agree": 2, "disagree": 0}, "on_each_pair's_order": {"agree": 1, "disagree": 0}, "mean_difference": 0.215, "mean_absolute_difference_as_percent_of_the_mean_size": 9.2, "mean_absolute_difference_in_changes_between_members_as_percent_of_their_mean_size": 10.0}}}, {"quantity": "the adsorption energy, in eV", "methods_and_checks": ["Plane-wave PAW DFT on slabs in VASP 6.6.1, with no zero-point terms. A learned potential proposed the structures, r²SCAN+rVV10 converged them, and any other method is a single point on those. Where 17 saddles from the same search were set against experiments, mostly for small molecules on silicon and metals, r²SCAN+rVV10's energy from the gas was off by 0.38 eV on average (70% of their mean size), and too low in 16. Against seven measured activation energies of eliminations from silanes, halodisilanes and germanes in the gas, r²SCAN+rVV10 with zero-point terms was off by 0.18 eV on average (8%), and missed our mark on the changes between like reactions (0.28 eV off, or about 100% of their mean size). On those molecules ωB97M-V (7%) and CCSD(T) (5%) met our marks. The highest step of one atom's removal didn't predict the measured activation energies of eight whole etches of Si and SiO₂, and missed our mark. Three of those, all by halogens or their atoms, had a stage for which no path to a stable product was found, and the other five were off by 0.8 eV on average (about 80%). These checks, and any counts of repeated searches, are from calculations in our DFT code, another code. The quickest 26 of 28 steps that were searched afresh in both codes had the same sort of outcome, though in one a search found only a part of the path. Their r²SCAN+rVV10 barriers and other energies differed by a mean 0.018 eV (under 2%), and by at most 0.05 eV but for two reaction energies (0.13 and 0.28 eV), whose searches probably found different products. The other 2 weren't compared. RPBE has no dispersion term, so can put a state that dispersion binds, as it does a large adsorbed molecule, far too high. The methods' agreement is therefore also counted without it. A value “on a cluster” is a hybrid's on the slab, corrected to the named method on a cluster that is cut from it, and so isn't independent of that hybrid's."], "members": [{"member": "0, (*O)₃SiF, bond to *O (a back bond)", "r²SCAN+rVV10": -0.32, "CCSD(T) on a cluster": -0.24, "HSE06-D3(BJ)": -0.23, "rev-vdW-DF2": -0.25, "RPBE": 0.1, "ωB97M-V on a cluster": -0.25}, {"member": "1, (*O)₂SiF₂, bond to *O (a back bond)", "r²SCAN+rVV10": -0.3, "CCSD(T) on a cluster": -0.24, "HSE06-D3(BJ)": -0.23, "rev-vdW-DF2": -0.24, "RPBE": 0.08, "ωB97M-V on a cluster": -0.25}], "agreement": {"margin": 0.03, "all methods but CCSD(T) on a cluster and RPBE and ωB97M-V on a cluster": {"on_each_member's_sign": {"agree": 2, "disagree": 0}, "on_each_pair's_order": {"agree": 0, "disagree": 0, "too_close_to_tell": 1}}, "all methods": {"on_each_member's_sign": {"agree": 0, "disagree": 2}, "on_each_pair's_order": {"agree": 0, "disagree": 0, "too_close_to_tell": 1}}, "HSE06-D3(BJ) against r²SCAN+rVV10": {"on_each_member's_sign": {"agree": 2, "disagree": 0}, "on_each_pair's_order": {"agree": 0, "disagree": 0, "too_close_to_tell": 1}, "mean_difference": 0.08, "mean_absolute_difference_as_percent_of_the_mean_size": 25.8, "mean_absolute_difference_in_changes_between_members_as_percent_of_their_mean_size": null}, "rev-vdW-DF2 against r²SCAN+rVV10": {"on_each_member's_sign": {"agree": 2, "disagree": 0}, "on_each_pair's_order": {"agree": 0, "disagree": 0, "too_close_to_tell": 1}, "mean_difference": 0.065, "mean_absolute_difference_as_percent_of_the_mean_size": 21.0, "mean_absolute_difference_in_changes_between_members_as_percent_of_their_mean_size": null}, "CCSD(T) on a cluster against r²SCAN+rVV10": {"on_each_member's_sign": {"agree": 2, "disagree": 0}, "on_each_pair's_order": {"agree": 0, "disagree": 0, "too_close_to_tell": 1}, "mean_difference": 0.07, "mean_absolute_difference_as_percent_of_the_mean_size": 22.6, "mean_absolute_difference_in_changes_between_members_as_percent_of_their_mean_size": null}, "RPBE against r²SCAN+rVV10": {"on_each_member's_sign": {"agree": 0, "disagree": 2}, "on_each_pair's_order": {"agree": 0, "disagree": 0, "too_close_to_tell": 1}, "mean_difference": 0.4, "mean_absolute_difference_as_percent_of_the_mean_size": 129.0, "mean_absolute_difference_in_changes_between_members_as_percent_of_their_mean_size": null}, "ωB97M-V on a cluster against r²SCAN+rVV10": {"on_each_member's_sign": {"agree": 2, "disagree": 0}, "on_each_pair's_order": {"agree": 0, "disagree": 0, "too_close_to_tell": 1}, "mean_difference": 0.06, "mean_absolute_difference_as_percent_of_the_mean_size": 19.4, "mean_absolute_difference_in_changes_between_members_as_percent_of_their_mean_size": null}}}, {"quantity": "the reaction energy, in eV", "methods_and_checks": ["Plane-wave PAW DFT on slabs in VASP 6.6.1, with no zero-point terms. A learned potential proposed the structures, r²SCAN+rVV10 converged them, and any other method is a single point on those. Where 17 saddles from the same search were set against experiments, mostly for small molecules on silicon and metals, r²SCAN+rVV10's energy from the gas was off by 0.38 eV on average (70% of their mean size), and too low in 16. Against seven measured activation energies of eliminations from silanes, halodisilanes and germanes in the gas, r²SCAN+rVV10 with zero-point terms was off by 0.18 eV on average (8%), and missed our mark on the changes between like reactions (0.28 eV off, or about 100% of their mean size). On those molecules ωB97M-V (7%) and CCSD(T) (5%) met our marks. The highest step of one atom's removal didn't predict the measured activation energies of eight whole etches of Si and SiO₂, and missed our mark. Three of those, all by halogens or their atoms, had a stage for which no path to a stable product was found, and the other five were off by 0.8 eV on average (about 80%). These checks, and any counts of repeated searches, are from calculations in our DFT code, another code. The quickest 26 of 28 steps that were searched afresh in both codes had the same sort of outcome, though in one a search found only a part of the path. Their r²SCAN+rVV10 barriers and other energies differed by a mean 0.018 eV (under 2%), and by at most 0.05 eV but for two reaction energies (0.13 and 0.28 eV), whose searches probably found different products. The other 2 weren't compared. RPBE has no dispersion term, so can put a state that dispersion binds, as it does a large adsorbed molecule, far too high. The methods' agreement is therefore also counted without it. A value “on a cluster” is a hybrid's on the slab, corrected to the named method on a cluster that is cut from it, and so isn't independent of that hybrid's."], "members": [{"member": "0, (*O)₃SiF, bond to *O (a back bond)", "r²SCAN+rVV10": 0.1, "CCSD(T) on a cluster": 0.21, "HSE06-D3(BJ)": 0.27, "rev-vdW-DF2": 0.25, "RPBE": 0.98, "ωB97M-V on a cluster": 0.21}, {"member": "1, (*O)₂SiF₂, bond to *O (a back bond)", "note": "It's to the lowest product found, which is at another bond or site than the path. The path's own is -0.38 eV in r²SCAN+rVV10.", "r²SCAN+rVV10": -0.49, "HSE06-D3(BJ)": -0.34, "rev-vdW-DF2": -0.41, "RPBE": 0.18}], "agreement": {"margin": 0.03, "all methods but CCSD(T) on a cluster and RPBE and ωB97M-V on a cluster": {"on_each_member's_sign": {"agree": 2, "disagree": 0}, "on_each_pair's_order": {"agree": 1, "disagree": 0}}, "all methods": {"on_each_member's_sign": {"agree": 1, "disagree": 1}, "on_each_pair's_order": {"agree": 1, "disagree": 0}}, "HSE06-D3(BJ) against r²SCAN+rVV10": {"on_each_member's_sign": {"agree": 2, "disagree": 0}, "on_each_pair's_order": {"agree": 1, "disagree": 0}, "mean_difference": 0.16, "mean_absolute_difference_as_percent_of_the_mean_size": 54.2, "mean_absolute_difference_in_changes_between_members_as_percent_of_their_mean_size": 3.4}, "rev-vdW-DF2 against r²SCAN+rVV10": {"on_each_member's_sign": {"agree": 2, "disagree": 0}, "on_each_pair's_order": {"agree": 1, "disagree": 0}, "mean_difference": 0.115, "mean_absolute_difference_as_percent_of_the_mean_size": 39.0, "mean_absolute_difference_in_changes_between_members_as_percent_of_their_mean_size": 11.9}, "RPBE against r²SCAN+rVV10": {"on_each_member's_sign": {"agree": 1, "disagree": 1}, "on_each_pair's_order": {"agree": 1, "disagree": 0}, "mean_difference": 0.775, "mean_absolute_difference_as_percent_of_the_mean_size": 262.7, "mean_absolute_difference_in_changes_between_members_as_percent_of_their_mean_size": 35.6}}}]}